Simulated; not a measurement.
{"title": "Na dissolved in Ru", "series": ["Guests in Ru, on the host's site", "Na in elemental metals, on the host's site"], "method": "Plane-wave PAW DFT in our DFT code, in a neutral periodic cell of the ideal crystal, of fixed size, at 0 K, with no zero-point energy or spin–orbit coupling. The learned potential PET-OMat-S 1.0 proposed starting structures, and gives none of the values. r²SCAN relaxed them with quicker settings: a 3×3×2 k-mesh, a smearing of 0.2 eV, coarser grids, larger cores for a host's late metals, and plane waves that fade out around 390 eV. r²SCAN's energies are single points at those structures, on a 6×6×5 mesh (interpolated from a coarser one) with that cutoff at 450 eV and a search for lower electronic and magnetic states, and are extrapolated from a smearing of 0.1 eV to none. PBEsol, RPBE and optB86b-vdW gave single points on the coarse mesh, with spin only where r²SCAN has moments and with those structures stretched to each one's own lattice, and take r²SCAN's correction for the mesh.", "definitions": "A solution energy is that of putting one guest atom in the crystal, and is positive where that costs energy. The guest comes from body-centred cubic Na. A removed host atom joins the host. A relaxation volume is by how much the defect would swell the crystal at a fixed shape (which the bulk modulus also assumes), from the cell's pressure. The strain energy is roughly what that swelling would take off the solution energy, and hasn't been taken off. A route's highest saddle includes the making of any vacancy, and so is its activation energy in equilibrium, along its easiest direction. Routes and sites that aren't listed aren't compared, and may be lower.", "known_errors": "These solution energies haven't been checked against measurements. In metals, solutes' activation energies by vacancies were on average 6% off the measured ones, and their differences 74%. That misses our mark for the differences. In tests, a final mesh 1.6 times as dense moved 9 solution energies by 0.03 eV on average (0.9% of their size, and 0.06 eV at most). Cells of twice the size moved 15 solution energies by 0.05 eV on average (1.4% of their size, and 0.19 eV at most). VASP in our DFT code's place moved 9 solution energies by 0.01 eV on average (0.3% of their size, and 0.03 eV at most).", "host": {"name": "Ru", "structure": "hexagonal close-packed", "space_group": "P6_3/mmc (194)", "r²SCAN lattice constants, Å": [2.704, 2.704, 4.263], "r²SCAN bulk modulus, GPa": 338, "supercell": "96 sites, at least 10.82 Å from their images"}, "sites": {"on the Ru site": {"solution energy, eV": {"r²SCAN": 3.11, "PBEsol": 3.39, "RPBE": 3.2, "optB86b-vdW": 3.16}, "agreement": "r²SCAN, PBEsol, RPBE and optB86b-vdW put it from 3.11 to 3.39 eV, a spread of 9% of r²SCAN's value.", "in r²SCAN": {"guest's nearest atoms' distances, Å": {"Ru": [2.7, 2.7, 2.7, 2.7, 2.7, 2.7, 2.75, 2.75, 2.75, 2.75, 2.75, 2.75]}, "guest's Bader charge, e": 0.73, "guest's Bader volume, Å³": 6.1, "guest's moment, μB": 0.0, "relaxation volume, Å³": 3.0, "those distances in the perfect crystal, Å": {"Ru": [2.64, 2.64, 2.64, 2.64, 2.64, 2.64, 2.7, 2.7, 2.7, 2.7, 2.7, 2.7]}, "guest's distance from the site, Å": 0.0, "largest move of a host atom, Å": 0.06, "strain energy of the fixed cell, eV": 0.01, "atoms around the guest (x y z from it, Å)": "Ru 1.37 -0.79 2.19; Ru 0.00 1.58 2.19; Ru 0.00 1.58 -2.19; Ru 1.37 -0.79 -2.19; Ru -1.37 -0.79 -2.19; Ru -1.37 -0.79 2.19; Ru 1.38 -2.38 0.00; Ru 2.75 0.00 0.00; Ru -2.75 0.00 0.00; Ru -1.37 2.38 0.00; Ru -1.38 -2.38 0.00; Ru 1.37 2.39 0.00"}}}, "compared": {"each route's highest saddle over the guest on its lowest site, eV": {"by vacancies": {"r²SCAN": 4.55, "PBEsol": 4.84, "RPBE": 4.19, "optB86b-vdW": 4.62}}}, "run_times": ["r²SCAN relaxation of the perfect supercell, in our DFT code (96 atoms): 94 s on 16 vCPUs (AMD EPYC).", "r²SCAN single points at the full cutoff, on the fine mesh with a search for lower electronic states, and on the coarse mesh, in our DFT code, 2 runs (96 atoms): 882 to 2,271 s each on 16 vCPUs (AMD EPYC).", "single points in PBEsol, RPBE, optB86b-vdW, in our DFT code, 2 runs (96 atoms): 190 to 327 s each on 8 vCPUs (AMD EPYC).", "relaxations of a reference crystal or molecule in each functional, in our DFT code, 4 runs (2 atoms): 6 to 15 s each on 8 vCPUs (AMD EPYC).", "a search for single sites' forms with the learned potential PET-OMat-S 1.0, which only proposes structures (96 atoms): 70 s on 4 vCPUs (AMD EPYC).", "r²SCAN relaxations of one site, in our DFT code (96 atoms): 116 s on 8 vCPUs (AMD EPYC)."]}